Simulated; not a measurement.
{"material": "amorphous Sn₅₄Zn₄₆ oxide", "nominal_atomic_percent": {"O": 60.63, "Sn": 21.26, "Zn": 18.11}, "how_its_cells_were_made": "The learned potential PET-MAD-S 1.6 cooled 6 melts of about 99 atoms (starting temperature 3200 to 3700 K) at 71 to 230 K/ps, with its pressure corrected to DFT's, to 45% of their starting temperature, and then to 300 K in a few ps. VASP, in r²SCAN+rVV10 without spin, then relaxed each glass's atoms and volume at 0 K. Springs kept the hot anions from pairing. So fast a quench leaves more disorder than a real glass has, and the composition may really crystallise or unmix.", "cell": "Number 2 of 6. One cell's values scatter about the glass's.", "atoms_in_the_cell": {"O": 60, "Sn": 21, "Zn": 18}, "structure": {"method": "A learned potential's quench, last relaxed in r²SCAN+rVV10 by our DFT code.", "cubic_cell_side_angstrom": 10.679, "positions_angstrom": {"O": [[6.03, 2.09, 4.35], [10.25, 10.41, 6.82], [9.71, 2.2, 5.76], [0.37, 7.09, 2.49], [8.19, 5.42, 8.79], [5.66, 7.97, 8.77], [4.94, 0.06, 6.59], [8.1, 7.69, 2.95], [10.17, 7.03, 10.14], [0.19, 2.21, 8.3], [10.51, 4.72, 6.76], [6.17, 5.1, 2.13], [9.87, 1.8, 2.97], [2.46, 6.03, 3.38], [1.04, 0.73, 1.45], [7.07, 3.01, 10.11], [5.4, 10.06, 3.35], [4.03, 3.51, 2.06], [8.0, 10.51, 3.93], [9.0, 0.79, 9.54], [10.18, 9.25, 1.0], [0.86, 4.95, 9.3], [1.5, 3.28, 3.11], [4.28, 2.78, 10.08], [3.44, 10.56, 0.51], [3.09, 1.01, 3.28], [4.82, 4.68, 4.74], [5.55, 7.34, 3.74], [9.87, 3.13, 0.27], [2.28, 4.41, 5.59], [9.14, 5.31, 1.26], [6.72, 8.21, 6.03], [1.64, 1.48, 5.73], [1.9, 2.64, 0.1], [8.02, 3.17, 7.36], [8.44, 8.68, 8.24], [0.33, 7.48, 5.36], [2.82, 3.3, 7.92], [1.17, 8.41, 7.73], [0.69, 10.34, 9.67], [4.91, 7.79, 1.0], [3.86, 7.01, 5.79], [3.13, 6.01, 8.53], [0.13, 10.32, 3.86], [2.48, 9.49, 5.41], [7.45, 2.96, 2.32], [3.2, 5.53, 0.46], [5.62, 5.45, 7.32], [9.78, 4.55, 3.95], [7.63, 0.35, 6.78], [7.74, 0.17, 1.32], [7.67, 7.51, 0.39], [5.44, 1.57, 1.3], [2.71, 0.45, 8.4], [7.41, 5.18, 5.11], [2.37, 7.92, 10.49], [5.44, 2.75, 7.49], [5.61, 5.23, 10.04], [2.54, 8.71, 2.49], [5.91, 0.21, 9.1]], "Sn": [[5.75, 3.65, 0.83], [6.68, 0.97, 2.83], [3.14, 4.21, 3.75], [4.31, 6.9, 9.93], [2.69, 4.19, 9.73], [1.13, 1.38, 3.6], [1.16, 3.2, 6.75], [8.95, 4.12, 5.76], [5.81, 6.41, 5.58], [9.36, 3.55, 2.24], [9.43, 7.4, 1.4], [6.59, 4.15, 8.49], [9.11, 1.41, 7.63], [0.27, 1.55, 10.28], [3.35, 1.73, 1.32], [9.71, 5.01, 10.0], [4.39, 1.4, 8.46], [6.4, 9.53, 7.59], [1.63, 9.59, 0.66], [6.48, 7.0, 1.94], [1.6, 10.39, 6.99]], "Zn": [[9.55, 9.46, 9.68], [2.09, 6.71, 1.55], [7.15, 1.01, 10.4], [3.61, 7.53, 3.88], [1.03, 8.65, 3.88], [6.25, 1.6, 6.12], [3.74, 4.92, 6.86], [2.14, 7.53, 6.3], [9.41, 10.58, 2.29], [1.26, 6.99, 9.12], [4.38, 9.48, 1.82], [6.4, 3.97, 3.82], [0.45, 5.93, 4.14], [7.47, 7.2, 9.18], [9.38, 0.33, 5.07], [6.98, 8.9, 4.2], [9.96, 8.35, 6.91], [4.04, 10.59, 4.75]]}}, "density": {"method": "The volume that VASP's r²SCAN+rVV10 gave after the learned potential's quench.", "known_error": "It was 4% from the measured density (root mean square) in 45 oxide glasses and dense films.", "g_per_cm3": 6.31}, "thermal_conductivity": {"method": "Calculated by the harmonic theory of Allen and Feldman, in r²SCAN+rVV10 without spin, by our plane-wave PAW DFT code. That relaxed the cell's atoms again at its volume, to 0.003 eV/Å, and found its force constants by perturbation theory, at 500 eV and Γ. They were interpolated to 4×4×4 wavevectors, with the long-ranged forces of the Born charges. A mode's diffusivity sums its couplings to the others by the heat flux, and we gave that sum's delta function a Gaussian's standard deviation of 1 meV, which is four spacings of the lower half of the modes. The modes have Bose–Einstein statistics, and the structure is frozen at every temperature. Anharmonicity, the long free paths of sound waves, any electrons' heat and a film's interfaces are left out.", "known_error": "It usually reads low, and it failed its check on films. For about 55 bulk oxide glasses at room temperature, it gave a median 0.8 of the measured value, and 0.65 to 1.1 for eight in ten. About a quarter of those were measured as diffusivities, which we multiplied by our own heat capacities. For 19 oxide and nitride films the median was 0.8 too, but that range was 0.5 to 1.6, and it predicted the changes between one laboratory's films no better than assuming none. In–Zn and In–Ga–Zn oxides read 0.45 to 0.75, and no oxide of Hf or Zr could be checked. Other temperatures are nearly unchecked, and the cold values can be much lower still, as Si₃N₄'s was at 100 K.", "at_300_k_w_per_m_k": 0.846, "along_x_y_and_z_at_300_k_w_per_m_k": [0.861, 0.849, 0.826], "by_temperature_w_per_m_k": {"100 K": 0.468, "150 K": 0.621, "200 K": 0.725, "250 K": 0.796, "300 K": 0.846, "400 K": 0.905, "500 K": 0.938, "600 K": 0.957}}, "dielectric_response": {"method": "Perturbation theory in r²SCAN+rVV10 by our DFT code, on a shifted 2×2×2 mesh, with the ions' part from the harmonic modes at Γ. One soft mode can dominate that part in a cell.", "known_error": "These weren't themselves checked against measurements. In 356 oxide cells both constants were a median 2% above those of a method in VASP, whose static constant erred by about 25% against measured oxides. That one was 1.6 to 1.8 times too high for five of nine films with much La or Zr, and only 0.4 to 0.6 of the four highest measured constants, those of Nb₂O₅, SrTa₂O₆, LaLuO₃ and a bismuth borate.", "electronic_dielectric_constant": 4.33, "static_dielectric_constant": 17.3, "mean_born_charges_e": {"O": -2.08, "Sn": 4.05, "Zn": 2.2}}, "notes_on_the_results": {"remarks": ["1 of the 6 melts showed Bragg peaks at first, and ended amorphous only when cooled again, faster."]}, "run_times": ["r²SCAN+rVV10 relaxation, perturbation theory with a field and Allen–Feldman sums in our DFT code (99 atoms): 688 s on 16 vCPUs (AMD EPYC)."]}